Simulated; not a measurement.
{"material": "amorphous SiO₂/largely crystalline HfO₂ with an oxide layer of 50% Ac and 50% Ge", "family": "dipole layers between amorphous silica and largely crystalline hafnia", "design": {"dopant": "Ge", "codopant": "Ac", "share": 50}, "added_cations_1e14_per_cm2": {"Ac": 3.63, "Ge": 3.63}, "method": "Learned potentials made this structure. NEP89 quenched the two films, and PET-MAD relaxed them, and then, with every mass set to 25 u, melted the middle of the stack at 5000 K, held it at 3200 K for 4.5 ps, cooled it to 1400 K in 9 ps and then to 100 K, and relaxed it. r²SCAN at 500 eV (PAW, Γ point, dipole correction) then relaxed it for up to 12 steps, towards 0.12 eV/Å. Atoms tagged 0 stayed where the potentials put them, and those tagged 2 moved as one body. The undoped stacks' and crystalline oxides' values were calculated beforehand in the DFT code, with the same PAW files. A threshold shift is the vacuum step of a blank, which is the same stack with a layer of HfO₂, less this stack's.", "check_against_measurements": "This method missed its check: for six elements, differences between mean shifts were 0.32 V off, where 0.25 was allowed and predicting no change gives 0.44. That supports a large change's direction, and not its size. The other quantities are unchecked. No measured shift was compared for Ac. No measured shift was compared for Ge.", "limits": "There is no silicon channel, gate metal or fixed charge, and the layer was put at the interface by hand. The potentials have no explicit long-range electrostatics. PET-MAD's energies favour large dipoles more than r²SCAN's do, so it probably exaggerates differences between layers. The slab's free faces can set its gap. The melt's height is fixed by an assumed volume for each oxide, which the added thickness mostly repeats.", "note": "This is one small glass. Its step scatters from glass to glass by 0.6 to 1.2 V, depending on the layer, so only the mean of many is a prediction. A state's shares are as the DFT code divides it among the atoms, and another division would give other shares.", "zero_of_the_shifts": "The blank only adds HfO₂ to HfO₂, which should shift nothing, yet its vacuum step lies 0.26 ± 0.05 V from that of the stack with no layer, for an unknown cause. So the zero of these shifts is unsure by about that much, and those from the blank were mostly more negative than the measured ones.", "threshold_shift_of_all_cells_V": {"mean": -0.442, "standard_error": 0.082, "cells": 124, "mean_from_the_stack_with_no_layer": -0.177}, "left_out_of_the_mean_because": "the gap was under 0.2 eV", "r2SCAN": {"vacuum_step_hafnia_less_silica_eV": 0.269, "slab_gap_eV": 0.034, "highest_filled_state_shares": {"O": 0.95, "Si": 0.02, "Hf": 0.01, "Ge": 0.01, "Ac": 0.02}, "lowest_empty_state_shares": {"O": 0.58, "Si": 0.03, "Hf": 0.0, "Ge": 0.38, "Ac": 0.01}, "threshold_shift_V": -1.607, "largest_force_left_eV_per_angstrom": 0.961, "dopants": {"Ac": {"effective_coordination_number": 5.14, "oxygen_bond_angstrom": 2.487, "share_of_its_oxygens_on_Si": 0.73, "share_of_its_oxygens_on_Hf": 0.32}, "Ge": {"effective_coordination_number": 3.68, "oxygen_bond_angstrom": 1.761, "share_of_its_oxygens_on_Si": 0.8, "share_of_its_oxygens_on_Hf": 0.13}}, "Si_O_Si_bridges": 33, "oxygens_on_one_Si": 29, "O_O_bonds": 0}, "structure_from_the_learned_potentials": {"cell_angstrom": [10.5, 10.5, 30.0], "elements": "O Si O O O O Si O O O Si O O O Si O O Si O Si O Si O O O Si O Si Si O Si Si O O O O Si O O O O O Si O O O O O Si Si Si Si O O O O O O O O Si O O Si Si Si O O Si O Si O Hf O O O Hf Hf Hf O O O Hf Hf O O O Hf Hf O O Hf O O O O Hf O O Hf Hf Hf O O O O O O Hf O Hf O O O O O Hf O Hf Hf O Hf O Hf O O O O O O Hf O Hf O O O O O Hf Hf O O O O O O Ge O O O Ac Ge O O O Ac O O Ge Ge O O Ac Ac O O", "tags": "1010111101100101101110101000101111011100001000010010101001000001011011002222222111221221121211111221122211222111212121212121212122112212121112111111111111111111111111", "positions_angstrom": [[0.546, 8.051, 15.291], [9.276, 6.598, 8.966], [2.466, 3.253, 10.93], [2.996, 5.014, 5.249], [6.436, 1.289, 13.968], [8.936, 7.06, 12.925], [2.434, 1.56, 15.403], [4.397, 0.472, 11.173], [1.563, 6.036, 6.98], [8.906, 6.195, 10.453], [4.641, 9.611, 10.378], [9.256, 2.443, 7.534], [2.486, 1.594, 8.974], [10.342, 2.38, 17.171], [8.118, 1.306, 7.423], [6.252, 9.633, 9.808], [3.323, 8.349, 15.588], [5.619, 5.34, 8.52], [4.995, 9.415, 17.304], [1.463, 2.584, 9.858], [8.468, 8.028, 15.585], [3.418, 9.474, 7.503], [7.92, 9.705, 13.286], [8.483, 7.932, 8.448], [0.502, 9.896, 12.134], [4.455, 5.193, 5.952], [5.246, 6.572, 5.59], [1.819, 4.564, 6.317], [7.996, 3.994, 17.577], [4.248, 5.209, 7.61], [7.574, 0.722, 12.958], [10.247, 0.307, 11.196], [3.536, 0.58, 16.1], [6.978, 1.034, 11.439], [0.328, 7.123, 8.913], [6.981, 5.441, 12.072], [10.198, 1.645, 15.729], [0.301, 1.634, 10.485], [0.644, 3.569, 8.821], [4.739, 2.2, 7.666], [10.146, 8.079, 6.539], [4.772, 8.794, 6.928], [8.502, 5.793, 11.974], [6.522, 4.073, 8.001], [7.016, 1.912, 6.389], [3.622, 9.763, 9.106], [6.17, 6.789, 8.048], [4.485, 8.218, 11.093], [5.922, 2.996, 6.91], [5.887, 7.631, 6.675], [7.391, 0.215, 10.083], [8.675, 8.676, 7.022], [5.164, 3.068, 15.546], [8.685, 10.321, 7.071], [8.94, 10.305, 10.347], [0.257, 4.085, 6.214], [2.465, 3.141, 6.838], [8.979, 4.551, 16.441], [2.119, 8.528, 7.356], [7.323, 1.287, 8.837], [10.026, 3.853, 7.667], [3.101, 0.407, 6.77], [5.366, 3.873, 5.65], [5.963, 2.87, 14.21], [0.922, 7.451, 7.419], [9.92, 7.886, 16.427], [5.203, 5.073, 10.026], [9.201, 5.213, 8.067], [3.469, 9.512, 16.707], [6.203, 7.656, 13.987], [3.167, 1.871, 7.518], [7.318, 8.254, 6.185], [9.633, 2.504, 23.221], [8.278, 9.508, 24.682], [3.027, 6.004, 24.691], [8.277, 6.003, 24.683], [9.645, 6.003, 23.214], [6.976, 4.251, 24.32], [9.645, 9.505, 23.213], [2.212, 9.402, 17.702], [6.685, 7.768, 19.062], [9.274, 9.334, 20.936], [1.731, 7.754, 24.321], [6.982, 7.754, 24.313], [4.088, 2.58, 21.152], [8.219, 0.768, 22.731], [5.828, 2.506, 24.749], [2.957, 4.267, 20.642], [0.617, 9.797, 18.864], [2.969, 4.246, 22.74], [1.676, 5.882, 20.688], [1.723, 0.756, 24.328], [1.047, 4.35, 18.5], [8.866, 0.897, 15.407], [0.932, 7.807, 19.375], [9.351, 6.152, 20.879], [7.886, 7.86, 20.714], [0.575, 2.504, 24.751], [5.498, 4.252, 22.936], [7.979, 0.673, 20.509], [7.848, 4.078, 20.681], [4.393, 6.004, 23.219], [0.249, 4.252, 22.938], [5.837, 6.009, 24.741], [7.374, 2.524, 17.356], [4.086, 4.55, 18.981], [2.982, 7.756, 22.737], [5.497, 0.758, 22.937], [4.381, 2.505, 23.228], [4.246, 0.699, 19.203], [2.844, 0.932, 20.586], [4.195, 5.983, 21.141], [5.838, 9.503, 24.743], [6.862, 2.448, 20.418], [5.508, 7.756, 22.925], [2.711, 6.801, 13.433], [6.976, 0.757, 24.32], [9.698, 9.148, 17.448], [4.392, 9.506, 23.221], [5.305, 9.457, 19.431], [3.019, 2.507, 24.709], [0.15, 6.012, 19.335], [8.22, 4.245, 22.732], [5.406, 6.098, 19.4], [0.586, 6.008, 24.745], [1.589, 2.758, 20.704], [3.027, 9.507, 24.693], [6.916, 0.158, 18.838], [0.249, 0.758, 22.938], [2.968, 0.768, 22.742], [0.582, 4.358, 16.5], [8.946, 1.652, 12.782], [1.724, 4.251, 24.327], [8.27, 2.506, 24.7], [4.07, 9.474, 21.125], [0.26, 7.755, 22.928], [6.805, 5.857, 20.827], [8.233, 7.756, 22.727], [0.125, 2.49, 19.298], [2.616, 7.845, 20.637], [1.651, 9.716, 20.682], [0.585, 9.501, 24.744], [6.725, 9.508, 21.026], [9.008, 4.084, 18.98], [4.97, 3.371, 12.957], [10.152, 6.574, 17.39], [2.937, 3.554, 13.411], [2.248, 2.999, 16.143], [1.766, 5.716, 15.781], [7.41, 3.641, 14.158], [7.363, 10.187, 16.61], [8.995, 3.28, 13.543], [9.555, 0.753, 19.22], [6.696, 4.829, 18.234], [4.065, 7.688, 19.236], [4.826, 2.615, 10.625], [2.837, 1.842, 13.843], [9.388, 2.582, 21.079], [2.089, 7.247, 14.946], [7.855, 8.009, 13.885], [9.481, 4.517, 12.438], [10.313, 3.042, 14.718], [4.998, 2.613, 17.849], [4.835, 6.441, 12.429], [1.015, 0.762, 15.444], [1.58, 1.115, 18.918]]}, "structure_after_r2SCAN": {"cell_angstrom": [10.5, 10.5, 30.0], "elements": "O Si O O O O Si O O O Si O O O Si O O Si O Si O Si O O O Si O Si Si O Si Si O O O O Si O O O O O Si O O O O O Si Si Si Si O O O O O O O O Si O O Si Si Si O O Si O Si O Hf O O O Hf Hf Hf O O O Hf Hf O O O Hf Hf O O Hf O O O O Hf O O Hf Hf Hf O O O O O O Hf O Hf O O O O O Hf O Hf Hf O Hf O Hf O O O O O O Hf O Hf O O O O O Hf Hf O O O O O O Ge O O O Ac Ge O O O Ac O O Ge Ge O O Ac Ac O O", "tags": "1010111101100101101110101000101111011100001000010010101001000001011011002222222111221221121211111221122211222111212121212121212122112212121112111111111111111111111111", "positions_angstrom": [[0.359, 7.686, 15.052], [9.276, 6.598, 8.966], [2.484, 3.233, 11.002], [2.996, 5.014, 5.249], [6.154, 1.092, 13.78], [8.834, 6.927, 12.828], [1.941, 1.468, 15.211], [4.382, 0.679, 11.033], [1.563, 6.036, 6.98], [8.816, 6.148, 10.4], [4.617, 9.728, 10.392], [9.256, 2.443, 7.534], [2.486, 1.594, 8.974], [9.958, 2.353, 17.071], [8.118, 1.306, 7.423], [6.24, 9.626, 9.803], [3.088, 8.158, 15.274], [5.619, 5.34, 8.52], [4.599, 9.398, 17.054], [1.439, 2.549, 9.859], [8.31, 7.762, 15.449], [3.418, 9.474, 7.503], [7.824, 9.561, 13.169], [8.483, 7.932, 8.448], [0.441, 10.004, 12.277], [4.455, 5.193, 5.952], [5.246, 6.572, 5.59], [1.819, 4.564, 6.317], [7.722, 4.11, 17.427], [4.248, 5.209, 7.61], [7.467, 0.59, 12.962], [10.124, 0.461, 11.418], [3.067, 0.371, 15.597], [6.959, 0.994, 11.405], [0.328, 7.123, 8.913], [6.846, 5.324, 11.969], [9.729, 1.611, 15.655], [0.285, 1.731, 10.623], [0.644, 3.569, 8.821], [4.739, 2.2, 7.666], [10.146, 8.079, 6.539], [4.772, 8.794, 6.928], [8.366, 5.688, 11.881], [6.522, 4.073, 8.001], [7.016, 1.912, 6.389], [3.622, 9.763, 9.106], [6.17, 6.789, 8.048], [4.407, 8.43, 11.257], [5.922, 2.996, 6.91], [5.887, 7.631, 6.675], [7.421, 0.166, 10.074], [8.675, 8.676, 7.022], [4.878, 2.822, 15.436], [8.685, 10.321, 7.071], [8.979, 10.351, 10.364], [0.257, 4.085, 6.214], [2.465, 3.141, 6.838], [8.696, 4.596, 16.24], [2.119, 8.528, 7.356], [7.323, 1.287, 8.837], [10.026, 3.853, 7.667], [3.101, 0.407, 6.77], [5.366, 3.873, 5.65], [5.674, 2.639, 14.125], [0.922, 7.451, 7.419], [9.771, 7.668, 16.251], [5.125, 5.12, 10.0], [9.201, 5.213, 8.067], [3.1, 9.397, 16.377], [6.086, 7.585, 13.934], [3.167, 1.871, 7.518], [7.318, 8.254, 6.185], [9.228, 2.487, 23.044], [7.873, 9.491, 24.505], [2.622, 5.987, 24.515], [7.872, 5.986, 24.506], [9.241, 5.986, 23.038], [6.571, 4.234, 24.144], [9.24, 9.488, 23.036], [1.849, 9.305, 17.379], [6.342, 7.815, 18.816], [8.865, 9.312, 20.767], [1.326, 7.737, 24.144], [6.578, 7.738, 24.136], [3.722, 2.554, 20.939], [7.814, 0.751, 22.554], [5.423, 2.489, 24.572], [2.58, 4.216, 20.452], [0.316, 9.728, 18.649], [2.564, 4.229, 22.563], [1.294, 5.833, 20.597], [1.318, 0.739, 24.152], [0.765, 4.239, 18.468], [8.366, 0.893, 15.29], [0.581, 7.74, 19.214], [8.951, 6.108, 20.746], [7.474, 7.875, 20.55], [0.17, 2.487, 24.574], [5.093, 4.235, 22.76], [7.59, 0.676, 20.31], [7.501, 4.141, 20.515], [3.988, 5.987, 23.042], [-0.155, 4.235, 22.761], [5.433, 5.992, 24.564], [7.194, 2.624, 17.202], [3.78, 4.513, 18.824], [2.577, 7.739, 22.56], [5.092, 0.741, 22.76], [3.976, 2.488, 23.051], [3.802, 0.635, 19.01], [2.446, 0.898, 20.434], [3.796, 5.985, 20.938], [5.434, 9.486, 24.566], [6.497, 2.52, 20.145], [5.103, 7.739, 22.748], [2.437, 6.051, 13.383], [6.571, 0.74, 24.143], [9.499, 8.966, 17.206], [3.988, 9.489, 23.044], [4.88, 9.449, 19.237], [2.614, 2.49, 24.532], [-0.184, 5.937, 19.271], [7.815, 4.228, 22.556], [5.018, 6.099, 19.19], [0.181, 5.991, 24.568], [1.21, 2.679, 20.592], [2.622, 9.49, 24.516], [6.459, 0.235, 18.623], [-0.156, 0.742, 22.761], [2.563, 0.751, 22.565], [0.363, 4.272, 16.482], [8.895, 1.49, 12.699], [1.32, 4.234, 24.151], [7.865, 2.489, 24.523], [3.69, 9.429, 20.944], [-0.145, 7.738, 22.751], [6.408, 5.882, 20.628], [7.828, 7.739, 22.55], [-0.25, 2.409, 19.192], [2.263, 7.783, 20.48], [1.286, 9.658, 20.478], [0.18, 9.484, 24.567], [6.322, 9.524, 20.804], [8.716, 4.177, 18.828], [4.613, 3.214, 12.833], [9.996, 6.379, 17.227], [2.81, 3.288, 12.815], [1.868, 2.845, 16.03], [1.763, 5.531, 15.952], [7.087, 3.43, 13.851], [7.079, 9.786, 16.564], [8.759, 3.191, 13.418], [9.177, 0.648, 19.016], [6.414, 4.93, 18.033], [3.686, 7.676, 19.025], [5.248, 2.668, 10.42], [2.149, 1.88, 13.575], [8.972, 2.536, 20.879], [1.935, 6.88, 14.88], [7.746, 7.866, 13.777], [9.3, 4.363, 12.276], [9.954, 3.004, 14.66], [4.905, 2.518, 17.896], [4.716, 6.475, 12.347], [0.507, 0.699, 15.271], [1.199, 1.057, 18.75]]}, "run_times": ["melt and quench of 2 cells with the learned potential PET-MAD, 64 runs (166 atoms): 2,563 to 6,130 s each on 4 vCPUs (AMD EPYC, Intel Xeon).", "r²SCAN relaxation, 128 runs (166 atoms): 280 to 3,673 s each on 16 vCPUs (AMD EPYC, Intel Xeon).", "HSE06 single point, 4 runs (166 atoms): 729 to 1,142 s each on 16 vCPUs (AMD EPYC)."]}